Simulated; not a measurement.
{"material": "amorphous Zr₇₅Ba₂₅ oxide", "nominal_atomic_percent": {"Ba": 9.09, "O": 63.64, "Zr": 27.27}, "how_its_cells_were_made": "The learned potential PET-MAD-S 1.6 cooled 6 melts of about 99 atoms (starting temperature 3700 to 4500 K) at 82 to 98 K/ps, with its pressure corrected to DFT's, to 45% of their starting temperature, and then to 300 K in a few ps. VASP, in r²SCAN+rVV10 without spin, then relaxed each glass's atoms and volume at 0 K. Springs kept the hot anions from pairing. So fast a quench leaves more disorder than a real glass has, and the composition may really crystallise or unmix.", "cell": "Number 2 of 6. One cell's values scatter about the glass's.", "atoms_in_the_cell": {"Ba": 9, "O": 63, "Zr": 27}, "structure": {"method": "A learned potential's quench, last relaxed in r²SCAN+rVV10 by our DFT code.", "cubic_cell_side_angstrom": 11.265, "positions_angstrom": {"Ba": [[9.51, 10.89, 5.62], [8.79, 7.2, 6.62], [10.99, 4.71, 8.81], [3.45, 7.47, 3.46], [3.29, 10.18, 9.54], [6.34, 4.77, 9.03], [2.94, 3.93, 1.98], [2.58, 6.71, 10.32], [8.66, 10.4, 1.2]], "O": [[3.53, 4.76, 8.8], [10.85, 8.87, 6.85], [2.82, 11.18, 1.18], [7.24, 0.69, 7.96], [11.2, 0.28, 0.87], [0.28, 1.51, 6.02], [10.78, 3.48, 4.26], [3.91, 0.71, 7.13], [8.5, 2.14, 4.41], [8.27, 1.79, 1.8], [6.17, 6.31, 3.63], [5.1, 2.32, 9.05], [7.52, 8.49, 10.59], [1.19, 2.11, 2.35], [11.13, 6.63, 0.28], [1.1, 7.49, 4.93], [8.75, 5.07, 10.42], [3.92, 2.45, 0.07], [5.55, 0.98, 5.1], [10.72, 0.22, 8.16], [2.02, 2.92, 7.65], [3.33, 8.74, 5.71], [1.43, 5.97, 6.94], [5.76, 3.59, 3.54], [4.59, 6.0, 1.26], [9.76, 7.5, 9.27], [6.42, 3.67, 0.43], [4.03, 8.77, 0.46], [1.74, 1.24, 9.69], [4.67, 3.55, 6.39], [8.05, 5.23, 4.93], [8.27, 4.56, 2.19], [8.41, 9.44, 7.74], [1.46, 5.87, 2.8], [1.65, 3.76, 10.79], [2.38, 0.45, 4.24], [6.33, 6.37, 6.93], [5.76, 10.99, 10.79], [10.34, 5.11, 6.31], [5.63, 1.06, 1.84], [10.26, 6.31, 3.69], [6.29, 9.12, 1.89], [10.85, 0.53, 3.58], [7.08, 3.42, 6.5], [8.14, 8.24, 4.3], [9.01, 10.74, 9.94], [5.25, 6.84, 9.85], [5.7, 9.35, 5.75], [7.56, 10.99, 3.68], [5.45, 9.28, 8.38], [7.27, 6.52, 1.12], [9.45, 2.81, 7.58], [2.06, 3.99, 4.95], [9.37, 7.83, 1.74], [1.03, 9.02, 2.34], [1.94, 10.45, 6.83], [7.7, 2.13, 10.25], [10.25, 2.46, 10.19], [4.46, 10.06, 3.48], [3.18, 7.75, 8.04], [1.03, 8.89, 9.12], [4.14, 6.03, 5.68], [10.48, 3.29, 1.23]], "Zr": [[6.16, 4.93, 1.98], [7.14, 9.99, 9.1], [3.07, 2.92, 9.54], [5.98, 4.96, 5.38], [5.67, 1.81, 7.02], [6.67, 1.64, 3.5], [3.77, 10.74, 5.47], [6.52, 9.36, 3.93], [0.1, 7.23, 2.17], [9.05, 1.34, 8.91], [4.67, 10.48, 1.48], [0.54, 5.56, 4.91], [9.09, 6.97, 11.07], [9.97, 2.21, 2.87], [5.77, 1.77, 11.02], [10.43, 9.4, 8.75], [8.33, 6.53, 3.16], [9.06, 3.63, 5.77], [1.58, 8.27, 6.79], [1.23, 11.02, 2.36], [1.24, 2.18, 4.49], [0.54, 2.06, 0.11], [8.62, 3.42, 0.36], [3.01, 4.66, 6.81], [4.88, 7.87, 7.01], [5.76, 7.65, 0.24], [1.29, 0.91, 7.61]]}}, "density": {"method": "The volume that VASP's r²SCAN+rVV10 gave after the learned potential's quench.", "known_error": "It was 4% from the measured density (root mean square) in 45 oxide glasses and dense films.", "g_per_cm3": 5.47}, "thermal_conductivity": {"method": "Calculated by the harmonic theory of Allen and Feldman, in r²SCAN+rVV10 without spin, by our plane-wave PAW DFT code. That relaxed the cell's atoms again at its volume, to 0.003 eV/Å, and found its force constants by perturbation theory, at 500 eV and Γ. They were interpolated to 4×4×4 wavevectors, with the long-ranged forces of the Born charges. A mode's diffusivity sums its couplings to the others by the heat flux, and we gave that sum's delta function a Gaussian's standard deviation of 1 meV, which is four spacings of the lower half of the modes. The modes have Bose–Einstein statistics, and the structure is frozen at every temperature. Anharmonicity, the long free paths of sound waves, any electrons' heat and a film's interfaces are left out.", "known_error": "It usually reads low, and it failed its check on films. For about 55 bulk oxide glasses at room temperature, it gave a median 0.8 of the measured value, and 0.65 to 1.1 for eight in ten. About a quarter of those were measured as diffusivities, which we multiplied by our own heat capacities. For 19 oxide and nitride films the median was 0.8 too, but that range was 0.5 to 1.6, and it predicted the changes between one laboratory's films no better than assuming none. In–Zn and In–Ga–Zn oxides read 0.45 to 0.75, and no oxide of Hf or Zr could be checked. Other temperatures are nearly unchecked, and the cold values can be much lower still, as Si₃N₄'s was at 100 K.", "at_300_k_w_per_m_k": 0.779, "along_x_y_and_z_at_300_k_w_per_m_k": [0.773, 0.788, 0.778], "by_temperature_w_per_m_k": {"100 K": 0.399, "150 K": 0.552, "200 K": 0.657, "250 K": 0.73, "300 K": 0.779, "400 K": 0.839, "500 K": 0.872, "600 K": 0.891}}, "dielectric_response": {"method": "Perturbation theory in r²SCAN+rVV10 by our DFT code, on a shifted 2×2×2 mesh, with the ions' part from the harmonic modes at Γ. One soft mode can dominate that part in a cell.", "known_error": "These weren't themselves checked against measurements. In 356 oxide cells both constants were a median 2% above those of a method in VASP, whose static constant erred by about 25% against measured oxides. That one was 1.6 to 1.8 times too high for five of nine films with much La or Zr, and only 0.4 to 0.6 of the four highest measured constants, those of Nb₂O₅, SrTa₂O₆, LaLuO₃ and a bismuth borate.", "electronic_dielectric_constant": 4.26, "static_dielectric_constant": 20.0, "mean_born_charges_e": {"Ba": 2.83, "O": -2.54, "Zr": 4.99}}, "run_times": ["r²SCAN+rVV10 relaxation, perturbation theory with a field and Allen–Feldman sums in our DFT code (99 atoms): 552 s on 16 vCPUs (AMD EPYC)."]}